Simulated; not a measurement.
{"material": "C2/m Ni₃Sn₄(001) on Fm-3m TaN(100)", "family": "joints between two conductors", "design": {"substrate": "TaN Fm-3m", "film": "Ni3Sn4", "fit": 1}, "method": "One abrupt interface between two stoichiometric slabs in vacuum, at 0 K, with the film strained to the substrate. Indices are on the axes of each space group's standard setting. Each crystal was relaxed beforehand in r²SCAN+rVV10 in VASP. The learned potential PET-MAD ranked its faces and endings, and with D3 chose the arrangement, and but for magnetic metals and some other magnets set the film's thinning and inner displacements and each slab's far face, which DFT holds as they are. r²SCAN+rVV10 in our DFT code (PAW, 480 eV, dipole correction) relaxed up to 6 Å on each side of the interface, and the same atoms of each slab alone, for up to three pairs of endings. The values are those of the pair with the highest work of separation less the cost of its two cuts, which is the potential's less what the bare slabs gain in DFT.", "check_against_measurements": {"summary": "The works were compared with published values for 30 pairs. The 6 pairs of solid elements, whose values rest on estimated surface energies, were 0.27 J/m² off (root mean square), but the 24 of a metal on a carbide, nitride or boride, mostly measured as liquid drops and then raised by 28% (the median by which the solid metals' calculated surface energies exceed their liquids' measured surface tensions), were 1.3 J/m² too high on average, and their differences hardly beat predicting none (1.15 against 1.26 J/m²). The work functions of 41 faces, nearly all of elements, were 0.31 eV off, and 0.11 eV too low on average. Works between other compounds, and the distance, are unchecked. About a fifth of the library was added after this comparison: most of its magnets, ordered alloys and semimetals, every crystal of over 24 atoms, and those with Pr, Nd or a noble gas.", "properties": {"work of separation": {"bar": "missed, with an error in a change of 1.18 J/m², against a bar of 0.45 and 1.44 for predicting no change", "least_change_taken_as_resolved": "1.45 J/m²"}, "contact potential": {"bar": "missed, with an error in a change of 0.41 eV, against a bar of 0.30 and 0.82 for predicting no change", "least_change_taken_as_resolved": "0.45 eV"}}}, "warnings": ["Nothing tests how far the two crystals would react in time, or whether this interface could be grown. Other faces, endings or oxygen contents can give very different values."], "substrate": {"formula": "TaN", "space_group": "Fm-3m", "lattice_lengths_A": [4.389, 4.389, 4.389], "face": "(100)", "cells_in_the_ending": 1, "outer_planes_before_relaxing": "TaN, TaN at 2.2 Å", "on_the_relaxed_bare_face": "each element's outermost atom lies at a depth of 0.0 Å for N and 0.4 Å for Ta", "bare_work_function_eV": 3.09}, "film": {"formula": "Ni3Sn4", "space_group": "C2/m", "lattice_lengths_A": [12.135, 4.041, 5.201], "face": "(001)", "cells_in_the_ending": 1, "outer_planes_before_relaxing": "NiSn, Sn at 0.7 Å, Ni at 1.7 Å, Sn at 2.6 Å", "on_the_relaxed_bare_face": "each element's outermost atom lies at a depth of 0.0 Å for Sn and 0.1 Å for Ni", "note": "The lattice lengths are the unstrained crystal's, and the bare levels the strained film's.", "bare_work_function_eV": 4.42}, "fit": "3 cells of Ni₃Sn₄(001) on 8 of TaN(100), with [130] along [001], in 77.0 Å² and 159 atoms; the film is strained by +2.4% and +2.3% in the plane and −1.7% along its normal", "values": {"work_of_separation_J_per_m2": 1.97, "shortest_distance_across_A": 1.99, "contact_potential_eV": 1.33}, "standard_errors": {}, "definitions": {"work_of_separation_J_per_m2": "The energy to part the interface into two relaxed slabs, with the film still strained.", "shortest_distance_across_A": "The shortest distance between an atom of the substrate and one of the film.", "contact_potential_eV": "The film's work function less the substrate's, on the bare faces that join."}, "search": ["the learned potential PET-MAD, with D3's dispersion, relaxed 32 placings, and has a work of separation of 1.84 J/m² for this one", "TaN ends, before relaxing and in one cell of its face, in TaN, TaN at 2.2 Å", "Ni₃Sn₄ ends, before relaxing and in one cell of its face, in NiSn, Sn at 0.7 Å, Ni at 1.7 Å, Sn at 2.6 Å"], "other_endings": [], "bonding": "shortest distance across 1.99 Å (Ni–N, the film's atom first); contacts within 1.17 times their covalent radii and 0.7 Å of both atoms' shortest: Ni–N 2.6 per nm² at 1.99 Å, Ni–Ta 2.6 per nm² at 2.43–2.54 Å, Sn–Ta 13.0 per nm² at 2.82–3.17 Å", "structure": {"cell_A": [[6.206, 6.206, 0.0], [-6.206, 6.206, 0.0], [0.0, 0.0, 40.32]], "symbols": "Ta N Ta N Ta N Ta N Ta N Ta N Ta N Ta N Ta N Ta N Ta N Ta N Ta N Ta N Ta N Ta N Ta N Ta N Ta N Ta N Ta N Ta N Ta N Ta N Ta N Ta N Ta N Ta N Ta N Ta N Ta N Ta N Ta N Ta N Ta N Ta N Ta N Ta N Ta N Ta N Ta N Ta N Ta N Ta N Ta N Ta N Ta N Ta N Ni Sn Sn Ni Sn Sn Ni Ni Sn Sn Ni Sn Sn Ni Ni Sn Sn Ni Sn Sn Ni Ni Sn Sn Ni Sn Sn Ni Ni Sn Sn Ni Sn Sn Ni Ni Sn Sn Ni Sn Sn Ni Ni Sn Sn Ni Sn Sn Ni Ni Sn Sn Ni Sn Sn Ni Ni Sn Sn Ni Sn Sn Ni", "substrate_atoms": 96, "positions_from_the_learned_potential_A": [[-1.83, 4.55, 7.21], [2.83, 9.21, 6.85], [2.87, 9.23, 9.13], [-1.79, 4.58, 9.38], [-1.84, 4.57, 11.6], [2.8, 9.22, 11.39], [2.98, 9.23, 13.59], [-1.82, 4.72, 13.89], [-1.74, 4.69, 16.08], [2.91, 9.34, 15.94], [2.97, 9.2, 18.19], [-1.74, 4.6, 18.32], [-1.83, 7.65, 7.21], [-3.38, 6.11, 6.85], [-3.34, 6.13, 9.13], [-1.79, 7.68, 9.38], [-1.84, 7.67, 11.6], [-3.4, 6.11, 11.39], [-3.41, 6.22, 13.61], [-1.71, 7.64, 13.81], [-1.83, 7.64, 16.04], [-3.44, 6.11, 15.87], [-3.27, 6.29, 18.11], [-1.75, 7.97, 18.09], [1.27, 1.45, 7.21], [5.93, 6.11, 6.85], [5.97, 6.13, 9.13], [1.31, 1.48, 9.38], [1.26, 1.46, 11.6], [5.91, 6.11, 11.39], [6.05, 6.09, 13.61], [1.25, 1.59, 13.82], [1.34, 1.58, 16.02], [6.04, 6.24, 15.83], [5.89, 6.12, 18.07], [1.38, 1.53, 18.16], [1.27, 4.55, 7.21], [-0.28, 3.0, 6.85], [-0.24, 3.02, 9.13], [1.31, 4.58, 9.38], [1.26, 4.57, 11.6], [-0.3, 3.01, 11.39], [-0.34, 3.08, 13.59], [1.36, 4.49, 13.82], [1.25, 4.54, 16.01], [-0.35, 3.01, 15.81], [-0.07, 3.1, 18.05], [1.4, 4.64, 18.15], [1.27, 7.65, 7.21], [-0.28, 6.11, 6.85], [-0.24, 6.13, 9.13], [1.31, 7.68, 9.38], [1.26, 7.67, 11.6], [-0.3, 6.11, 11.39], [-0.12, 6.13, 13.6], [1.29, 7.84, 13.83], [1.39, 7.74, 16.04], [-0.14, 6.2, 15.82], [-0.3, 6.25, 18.07], [1.28, 7.82, 18.16], [1.27, 10.76, 7.21], [-0.28, 9.21, 6.85], [-0.24, 9.23, 9.13], [1.31, 10.79, 9.38], [1.26, 10.77, 11.6], [-0.3, 9.22, 11.39], [-0.29, 9.33, 13.6], [1.41, 10.72, 13.82], [1.21, 10.77, 16.02], [-0.28, 9.21, 15.8], [-0.19, 9.33, 18.89], [1.37, 10.78, 18.09], [4.38, 4.55, 7.21], [2.83, 3.0, 6.85], [2.87, 3.02, 9.13], [4.42, 4.58, 9.38], [4.36, 4.57, 11.6], [2.8, 3.01, 11.39], [2.94, 2.99, 13.6], [4.34, 4.68, 13.8], [4.5, 4.65, 16.01], [2.92, 3.07, 15.79], [2.92, 3.08, 18.85], [4.37, 4.46, 18.07], [4.38, 7.65, 7.21], [2.83, 6.11, 6.85], [2.87, 6.13, 9.13], [4.42, 7.68, 9.38], [4.36, 7.67, 11.6], [2.8, 6.11, 11.39], [2.77, 6.2, 13.6], [4.45, 7.6, 13.89], [4.35, 7.63, 16.09], [2.8, 6.07, 15.85], [2.89, 6.18, 18.1], [4.54, 7.75, 18.35], [-0.17, 5.21, 33.43], [-1.72, 7.28, 33.47], [-4.76, 5.21, 33.05], [-2.39, 5.21, 32.04], [0.04, 5.21, 31.0], [-2.89, 7.28, 30.5], [-4.56, 5.21, 30.33], [-4.99, 7.28, 28.73], [-0.5, 7.28, 28.61], [-3.39, 5.2, 28.0], [-1.0, 5.19, 27.06], [-4.82, 7.24, 26.13], [-1.49, 7.24, 25.51], [-3.22, 5.17, 25.4], [-3.6, 7.19, 23.77], [0.88, 11.35, 23.7], [-2.04, 5.14, 22.99], [0.39, 5.19, 22.26], [-3.51, 7.2, 21.09], [-0.35, 7.13, 20.83], [-1.93, 5.13, 20.25], [-0.17, 9.35, 33.43], [4.49, 5.21, 33.47], [1.45, 3.14, 33.05], [-2.39, 9.35, 32.04], [0.04, 9.35, 31.0], [3.32, 5.21, 30.5], [1.64, 3.14, 30.33], [1.22, 5.21, 28.73], [-0.5, 11.42, 28.61], [2.82, 3.14, 28.0], [-1.0, 9.32, 27.06], [1.38, 5.17, 26.13], [4.71, 5.17, 25.51], [2.99, 3.1, 25.4], [2.6, 5.22, 23.77], [0.9, 3.1, 23.75], [-2.0, 9.31, 23.25], [0.34, 9.31, 22.06], [2.69, 5.2, 21.09], [-0.34, 11.49, 20.83], [-1.89, 9.31, 20.86], [-0.17, 1.07, 33.43], [-1.72, 3.14, 33.47], [1.45, 7.28, 33.05], [3.81, 7.28, 32.04], [0.04, 1.07, 31.0], [-2.89, 3.14, 30.5], [1.64, 7.28, 30.33], [1.22, 9.35, 28.73], [-0.5, 3.14, 28.61], [2.82, 7.27, 28.0], [-1.0, 1.05, 27.06], [1.38, 9.31, 26.13], [-1.49, 3.1, 25.51], [2.99, 7.24, 25.4], [2.57, 9.31, 23.71], [0.89, 7.27, 23.7], [4.16, 7.28, 23.0], [0.38, 1.02, 22.25], [2.67, 9.32, 21.08], [0.03, 3.11, 20.85], [4.26, 7.27, 20.27]], "relaxed_positions_A": [[-1.83, 4.55, 7.21], [2.83, 9.21, 6.85], [2.87, 9.23, 9.13], [-1.79, 4.58, 9.38], [-1.84, 4.57, 11.6], [2.8, 9.22, 11.39], [2.99, 9.42, 13.59], [-1.61, 4.68, 13.86], [-1.6, 4.62, 16.05], [2.91, 9.4, 15.87], [3.04, 9.21, 18.13], [-1.73, 4.67, 18.25], [-1.83, 7.65, 7.21], [-3.38, 6.11, 6.85], [-3.34, 6.13, 9.13], [-1.79, 7.68, 9.38], [-1.84, 7.67, 11.6], [-3.4, 6.11, 11.39], [-3.24, 6.11, 13.59], [-1.8, 7.76, 13.82], [-1.77, 7.7, 16.08], [-3.3, 6.13, 15.88], [-3.22, 6.38, 18.1], [-1.7, 8.02, 18.14], [1.27, 1.45, 7.21], [5.93, 6.11, 6.85], [5.97, 6.13, 9.13], [1.31, 1.48, 9.38], [1.26, 1.46, 11.6], [5.91, 6.11, 11.39], [6.07, 6.33, 13.59], [1.51, 1.58, 13.79], [1.4, 1.62, 15.98], [6.06, 6.29, 15.84], [5.89, 6.17, 18.07], [1.44, 1.62, 18.09], [1.27, 4.55, 7.21], [-0.28, 3.0, 6.85], [-0.24, 3.02, 9.13], [1.31, 4.58, 9.38], [1.26, 4.57, 11.6], [-0.3, 3.01, 11.39], [-0.18, 3.01, 13.61], [1.3, 4.65, 13.79], [1.26, 4.57, 16.0], [-0.27, 2.96, 15.78], [-0.01, 3.17, 18.04], [1.48, 4.66, 18.11], [1.27, 7.65, 7.21], [-0.28, 6.11, 6.85], [-0.24, 6.13, 9.13], [1.31, 7.68, 9.38], [1.26, 7.67, 11.6], [-0.3, 6.11, 11.39], [-0.13, 6.33, 13.58], [1.51, 7.78, 13.81], [1.46, 7.74, 16.01], [-0.14, 6.25, 15.83], [-0.25, 6.36, 18.08], [1.32, 7.91, 18.1], [1.27, 10.76, 7.21], [-0.28, 9.21, 6.85], [-0.24, 9.23, 9.13], [1.31, 10.79, 9.38], [1.26, 10.77, 11.6], [-0.3, 9.22, 11.39], [-0.15, 9.21, 13.6], [1.3, 10.86, 13.77], [1.29, 10.84, 15.99], [-0.17, 9.26, 15.82], [-0.19, 9.37, 18.88], [1.34, 10.82, 18.01], [4.38, 4.55, 7.21], [2.83, 3.0, 6.85], [2.87, 3.02, 9.13], [4.42, 4.58, 9.38], [4.36, 4.57, 11.6], [2.8, 3.01, 11.39], [2.98, 3.22, 13.59], [4.62, 4.67, 13.8], [4.51, 4.68, 16.02], [2.94, 3.14, 15.81], [3.01, 3.15, 18.89], [4.46, 4.51, 18.1], [4.38, 7.65, 7.21], [2.83, 6.11, 6.85], [2.87, 6.13, 9.13], [4.42, 7.68, 9.38], [4.36, 7.67, 11.6], [2.8, 6.11, 11.39], [2.97, 6.12, 13.61], [4.41, 7.76, 13.86], [4.35, 7.71, 16.07], [2.86, 6.08, 15.82], [2.94, 6.21, 18.07], [4.59, 7.81, 18.37], [-0.05, 5.27, 33.46], [-1.6, 7.34, 33.5], [-4.64, 5.27, 33.08], [-2.27, 5.27, 32.07], [0.16, 5.27, 31.03], [-2.76, 7.34, 30.53], [-4.44, 5.27, 30.36], [-4.86, 7.34, 28.75], [-0.38, 7.34, 28.64], [-3.26, 5.27, 28.02], [-0.88, 5.25, 27.09], [-4.7, 7.3, 26.16], [-1.37, 7.3, 25.54], [-3.1, 5.23, 25.43], [-3.49, 7.26, 23.79], [0.98, 11.42, 23.72], [-1.95, 5.19, 22.96], [0.52, 5.24, 22.33], [-3.41, 7.26, 21.09], [-0.18, 7.16, 20.85], [-1.87, 5.18, 20.17], [-0.05, 9.41, 33.46], [4.61, 5.27, 33.5], [1.57, 3.2, 33.08], [-2.27, 9.41, 32.07], [0.16, 9.41, 31.03], [3.44, 5.27, 30.53], [1.76, 3.2, 30.36], [1.34, 5.27, 28.75], [-0.38, 11.48, 28.64], [2.94, 3.2, 28.02], [-0.88, 9.38, 27.09], [1.51, 5.23, 26.16], [4.84, 5.23, 25.54], [3.11, 3.16, 25.43], [2.72, 5.27, 23.81], [0.99, 3.16, 23.77], [-1.89, 9.37, 23.26], [0.46, 9.37, 22.06], [2.79, 5.26, 21.1], [-0.17, 11.56, 20.83], [-1.77, 9.37, 20.86], [-0.05, 1.13, 33.46], [-1.6, 3.2, 33.5], [1.57, 7.34, 33.08], [3.94, 7.34, 32.07], [0.16, 1.13, 31.03], [-2.76, 3.2, 30.53], [1.76, 7.34, 30.36], [1.34, 9.41, 28.75], [-0.38, 3.2, 28.64], [2.94, 7.33, 28.02], [-0.88, 1.11, 27.09], [1.51, 9.37, 26.16], [-1.37, 3.16, 25.54], [3.11, 7.3, 25.43], [2.66, 9.38, 23.72], [0.98, 7.34, 23.72], [4.25, 7.34, 22.98], [0.5, 1.1, 22.29], [2.77, 9.37, 21.07], [0.18, 3.18, 20.85], [4.31, 7.32, 20.27]], "largest_force_eV_per_A": 0.102}, "run_times": ["structure search with the learned potential PET-MAD and D3 (159 atoms): 235 s on 16 vCPUs (AMD EPYC).", "r²SCAN+rVV10 relaxation of a slab in our DFT code, 3 runs (63 to 159 atoms): 41 to 904 s each on 16 vCPUs (AMD EPYC).", "r²SCAN+rVV10 single point of a slab in our DFT code, 3 runs (63 to 159 atoms): 102 to 337 s each on 16 vCPUs (AMD EPYC)."]}